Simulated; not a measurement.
{"formula": "NiCu", "space_group": "R-3m", "property": "relaxed structure and formation energy", "method": {"name": "r²SCAN", "program": "dft", "known_error": "On magnetic metals in our tests, it missed measured formation enthalpies by 0.08 eV per atom and volumes by 2% on average. Its competing phases and elements may have used one too. Put on one zero, their energies agreed within 0.13 meV per atom in nine of ten, but about one magnetic run in fifty ended in another state."}, "notes": ["A learned potential took the relaxation's first steps, and DFT finished it. No distortion of lower symmetry was looked for, except any that an order of spins or orbitals brings, so the crystal may be unstable against one.", "The hull is built from a list of measured and predicted phases of these elements, in the same method. Most of those were relaxed by a learned potential and then loosely by DFT, which in a few left the potential's cell as it was.", "In our tests the cohesive energies of 22 transition metals missed by 0.4 eV per atom on average, and a compound carries its elements' errors in proportion.", "The states at the Fermi level are averaged over about 0.1 eV.", "The formation energy is relative to ferromagnetic fcc Ni and fcc Cu.", "r²SCAN can give a metal moments that are too large, or that the real one lacks, and can choose the wrong order."], "caution": "Some of these results are doubtful; see the notes after them.", "values": {"formation_energy_eV_per_atom": 0.03, "energy_above_hull_meV_per_atom": 30, "cohesive_energy_eV_per_atom": 4.24, "band_gap_eV": 0.0, "states_at_fermi_level_per_eV_per_atom": 1.0, "unenhanced_sommerfeld_coefficient_mJ_per_K2_per_mol_of_atoms": 2.36, "density_g_per_cm3": 9.28, "volume_Å3_per_atom": 10.94, "magnetic_order": "antiferromagnetic", "kind_of_order_is_decided_in_this_method": false, "net_moment_μB_per_formula_unit": 0.0, "dimensions_of_bonding": 3, "is_polar": false, "nearest_neighbours_Å": {"Ni–Ni": 2.44, "Cu–Cu": 2.49}, "neighbours": {"Ni": "9 Ni (3 at 2.44 and 6 at 2.49 Å) and 3 Cu at 2.51 Å [cuboctahedron]", "Cu": "9 Cu (6 at 2.49 and 3 at 2.53 Å) and 3 Ni at 2.51 Å [cuboctahedron]"}, "lowest_mixture_of_other_formulas": [{"formula": "Cu", "share_of_atoms": 0.5}, {"formula": "Ni", "share_of_atoms": 0.5}], "energy_above_that_mixture_meV_per_atom": 30}, "structure": {"cell": {"a": 2.488, "c": 24.491}, "sites": [["Ni", "6c", 0, 0, 0.1265], ["Cu", "6c", 0, 0, 0.376]], "relaxed_in": "r²SCAN", "before_relaxation": {"source": "a calculated one from the Alexandria database", "space_group": "R-3m", "cell": {"a": 2.517, "c": 24.815}, "sites": [["Ni", "6c", 0, 0, 0.1263], ["Cu", "6c", 0, 0, 0.3761]]}}, "notes_on_the_results": {"notes": ["Another structure of this formula, one from the Materials Project in space group R-3m too but with its atoms arranged differently, lies 9 meV per atom above the crystal.", "The magnetic order is undecided, since the lowest states are too close to rank with confidence."]}, "run_times": {"relaxation_and_ground_state": ["The learned potential PET-OMat, first guess at the structure, which DFT may not use (4 atoms): 10 s on 4 vCPUs (AMD EPYC).", "r²SCAN single point, 7 runs: from 5 s (4 atoms, 256 k-points, spin-polarised) to 12 s (8 atoms, 392 k-points, spin-polarised, light settings) on 4 vCPUs (AMD EPYC), summing to 58 s.", "r²SCAN single point, 2 runs (spin-polarised): 16 s (8 atoms, 2,700 k-points) and 18 s (16 atoms, 256 k-points, light settings) on 16 vCPUs (AMD EPYC).", "r²SCAN relaxation (4 atoms, 1,024 k-points, spin-polarised, 5 steps): 15 s on 4 vCPUs (AMD EPYC).", "r²SCAN relaxation, 2 runs (4 atoms, spin-polarised, 6 steps): 22 s (5,488 k-points) and 24 s (5,400 k-points) on 16 vCPUs (AMD EPYC).", "r²SCAN single point, 4 runs (8 atoms, 392 k-points, spin-polarised, light settings): 27 to 50 s each on 4 vCPUs (AMD EPYC), summing to 2.5 min.", "r²SCAN single point, 2 runs (16 atoms, 256 k-points, spin-polarised, light settings): 31 to 40 s each on 16 vCPUs (AMD EPYC).", "r²SCAN single point with band energies (8 atoms, 2,700 k-points, bands at 266 k-points, spin-polarised): 33 s on 16 vCPUs (AMD EPYC).", "Together these used 65 vCPU-minutes."]}}